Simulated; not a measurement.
{"formula": "K3VBr6", "space_group": "R-3c", "property": "lattice thermal conductivity", "of": {"temperature_K": 300}, "method": {"name": "the phonons' Boltzmann equation with three-phonon, four-phonon and isotope scattering but none by spins, and wave-like tunnelling between branches, on forces from r²SCAN+U+rVV10", "program": "The DFT code, phono3py 4.13 and FourPhonon 1.3, with our own scripts for the force constants", "known_error": "In our test of r²SCAN near 300 K on 7 crystals with such strongly damped phonons, it was typically a factor of 1.4 from the measured value, and mostly too low. None of those was a metal or a magnet, or held hydrogen."}, "notes": ["The crystal is taken as perfectly ordered, and any mixing of its elements on one kind of site, as in a solid solution, would usually lower the conductivity, and greatly if their masses differ widely.", "The conductivity is a mean over directions, for the perfect lattice as it is at 0 K, whether or not that survives to this temperature.", "The force constants were fitted to the forces in 70 randomly displaced supercells, with Born charges found by perturbation theory with PBEsol+U, on the crystal as relaxed in that, with a U of 2.4 eV on V.", "The forces are those of the antiferromagnetic state that was calculated, at 0 K. Heat that the spins carry is left out, and so is their scattering of phonons. That scattering would lower the lattice's part, above all where the spins are disordered. In our test at 300 K, MnF₂, MnO and MnTe, and NiO and Fe₂O₃ with a U, came out at 0.7 to 1.4 times their measured conductivities, but Cr₂O₃ at 3.4 times.", "The strongest bonds set the cubic forces' share, which says little of a loosely held atom.", "The carriers' medians are weighted by the heat that each mode carries, and that of the free path needn't be the product of the other two. These medians follow whichever modes still carry the heat, so more scattering can raise them.", "Branches are counted from the lowest at each wavevector.", "The phonons' mesh has 375 wavevectors, and a listed mode's share of the heat is that of all its equivalent wavevectors together. The modes nearest Γ also stand for the longer waves that the mesh misses, so their shares, and those of the lowest frequencies, depend on the mesh.", "Tunnelling between branches is in the conductivity, and is left out of the shares of the heat and of the medians.", "The heat capacity and the diffusivity too are the vibrations' alone.", "Wavevectors q are in the reciprocal axes of the conventional cell.", "The remaining notes are on the crystal's structure and ground state.", "In our tests on five chlorides and bromides, the gap in r²SCAN with a U was up to 1.5 eV too narrow.", "r²SCAN+U+rVV10 can choose the wrong magnetic order, or give one to a crystal that really has none."], "caution": "Some of these results are doubtful; see the notes after them.", "structure": {"cell": {"a": 12.399, "c": 14.382}, "sites": [["K", "18e", 0.3774, 0, 0.25], ["V", "6b", 0, 0, 0], ["Br", "36f", 0.0291, 0.1806, 0.3957]], "relaxed_in": "r²SCAN+U+rVV10 (U = 1 eV on V)", "starting_structure": "a guess, made by putting other elements into another crystal's structure, and relaxing or resizing it with learned potentials"}, "values": {"conductivity_W_per_m_K": 0.54, "conductivity_by_axis_W_per_m_K": {"a": 0.58, "b": 0.58, "c": 0.45}, "isotopically_pure_conductivity_W_per_m_K": 0.54, "conductivity_in_100_nm_grains_W_per_m_K": 0.46, "conductivity_by_axis_within_one_100_nm_grain_W_per_m_K": {"a": 0.51, "b": 0.51, "c": 0.36}, "frequency_below_which_heat_is_carried_in_100_nm_grains_cm-1": {"50%": 25, "90%": 89}, "percent_of_heat_by_the_lowest_three_branches_in_100_nm_grains": 68, "lattice_thermal_diffusivity_mm2_per_s": 0.43, "isochoric_heat_capacity_MJ_per_m3_K": 1.26, "heat_carriers": {"median_free_path_nm": 12, "median_speed_km_per_s": 1.4, "median_lifetime_ps": 7.5, "percent_of_heat_capacity_that_carries_half_the_heat": 0.7}, "frequency_below_which_heat_is_carried_cm-1": {"50%": 22, "90%": 69}, "percent_of_heat_by_frequency_cm-1": {"0 to 20": 43, "20 to 40": 37, "40 to 60": 9, "60 to 80": 3, "80 to 100": 2, "100 to 120": 2, "120 to 140": 1, "over 140": 4}, "percent_of_heat_by_branch": {"1": 25, "2": 24, "3": 24, "4": 4, "5": 3, "6": 1, "7 to 60": 18}, "modes_that_carry_the_most_heat": [{"branch": 3, "at": "q = (1/5, 0, 0)", "equivalent_wavevectors": 6, "frequency_cm-1": 20, "speed_km_per_s": 3.1, "lifetime_ps": 11, "percent_of_heat": 5.6}, {"branch": 1, "at": "q = (1/5, 0, 0)", "equivalent_wavevectors": 6, "frequency_cm-1": 9, "speed_km_per_s": 1.4, "lifetime_ps": 40, "percent_of_heat": 4.2}, {"branch": 2, "at": "q = (1/5, 0, 0)", "equivalent_wavevectors": 6, "frequency_cm-1": 11, "speed_km_per_s": 1.8, "lifetime_ps": 22, "percent_of_heat": 3.8}, {"branch": 3, "at": "q = (0, 0, 1/5)", "equivalent_wavevectors": 2, "frequency_cm-1": 10, "speed_km_per_s": 2.0, "lifetime_ps": 67, "percent_of_heat": 3.7}, {"branch": 3, "at": "q = (1/5, 0, 1/5)", "equivalent_wavevectors": 6, "frequency_cm-1": 21, "speed_km_per_s": 2.7, "lifetime_ps": 10, "percent_of_heat": 3.3}, {"branch": 1, "at": "q = (0, 1/5, 1/5)", "equivalent_wavevectors": 6, "frequency_cm-1": 11, "speed_km_per_s": 1.4, "lifetime_ps": 37, "percent_of_heat": 3.0}, {"branch": 3, "at": "q = (0, 1/5, 1/5)", "equivalent_wavevectors": 6, "frequency_cm-1": 23, "speed_km_per_s": 3.0, "lifetime_ps": 8.0, "percent_of_heat": 3.0}, {"branch": 2, "at": "q = (0, 1/5, 1/5)", "equivalent_wavevectors": 6, "frequency_cm-1": 12, "speed_km_per_s": 1.5, "lifetime_ps": 27, "percent_of_heat": 2.6}], "heat_capacity_weighted_anharmonic_linewidth_percent_of_frequency": 7.3, "cubic_forces_at_classical_thermal_displacements_percent_of_harmonic": 25, "four_phonon_percent_of_heat_carrying_phonons_scattering": 12, "tunnelling_percent_of_conductivity": 29}, "ground_state": {"method": "r²SCAN+U+rVV10", "program": "dft", "energy_above_hull_meV_per_atom": 0, "magnetic_order": "antiferromagnetic", "kind_of_order_is_decided_in_this_method": false}, "notes_on_the_results": {"notes": ["The conductivity would be 10% higher without four-phonon scattering, and unchanged in the relaxation-time approximation.", "Our own correction for the longest sound waves, which phono3py's mesh samples poorly, gives 11% of the conductivity.", "The grains' walls are taken to scatter every phonon. The conductivity in grains includes 0.15 W/(m K) of tunnelling, which was calculated again with the walls' scattering added to the modes' widths. The values by axis within one grain include tunnelling.", "Tunnelling isn't calculated again for the mean values without four-phonon scattering and with one isotope of each element, but is held at 0.15 W/(m K).", "By the fitted force constants, the lowest optical mode at Γ is 35 cm⁻¹, with 82% of its kinetic energy on Br and 18% on K; and the lowest mode of the waves that double the cell, at q = (0, 1/2, 1), is 25 cm⁻¹, with 77% of its kinetic energy on Br and 23% on K. Under 40 cm⁻¹ the fit can be off by tens of cm⁻¹, and can hide a weak instability. A mode can be low because its atoms are heavy, so these shares needn't show which atom is held most loosely.", "At 300 K its phonons are strongly damped. Heat then also shifts their frequencies, which is left out, and can change the value by a third or more.", "A separate calculation of its harmonic spectrum, by frozen waves, found no imaginary mode at its own wavevectors.", "The remaining notes are on the crystal's structure and ground state.", "An estimate puts this formula's other structure higher. It rests on a stored DFT result in the DFT code's r²SCAN+U, shifted by a fit to the scale of the DFT code's r²SCAN+U+rVV10. Only the shift depends on a structure that a learned potential relaxed.", "The magnetic order is undecided, since the lowest states are too close to rank with confidence. The spins lie 7.2 Å or more apart and hardly couple, so they would be paramagnetic at all but the lowest temperatures.", "The gap depends on the order: in r²SCAN+U+rVV10 and on the same k-points, another state, with a net moment of 2.0 μB per formula unit, has a gap that is 0.12 eV narrower."]}, "run_times": {"this_property": ["Drawing of randomly displaced supercells: 1 s on 4 vCPUs (AMD EPYC).", "r²SCAN+U+rVV10 single point, 73 runs (spin-polarised): from 27 s (80 atoms, 2 k-points) to 16 min (100 atoms, 2×2×2 k-mesh) on 16 vCPUs, summing to 3.4 h.", "r²SCAN+U+rVV10 single point (100 atoms, 2 k-points, spin-polarised): 8.4 min on 32 vCPUs (Intel Xeon).", "PBEsol+U single point, 4 runs (20 atoms, 3×3×3 k-mesh, spin-polarised): from 29 s (light settings) to 37 s on 4 vCPUs (Intel Xeon), summing to 2.2 min.", "PBEsol+U single point (20 atoms, 54 k-points, spin-polarised): 15 s on 16 vCPUs (Intel Xeon).", "PBEsol+U search for the lowest filling of the orbitals, 2 runs (20 atoms, 4 k-points, spin-polarised, light settings): 14 to 95 s each on 4 vCPUs (Intel Xeon).", "PBEsol+U relaxation (20 atoms, 3×3×3 k-mesh, spin-polarised, 6 steps): 10 s on 16 vCPUs (Intel Xeon).", "PBEsol+U single point with band energies, 4 runs (20 atoms, 54 k-points, spin-polarised): from 12 s (bands at 19 k-points) to 38 s (bands at 57 k-points) on 16 vCPUs (Intel Xeon), summing to 2.0 min.", "PBEsol+U DFPT permittivity and Born charges with their ground state (20 atoms, 3×3×3 k-mesh, further k-points of its own for the field's response, spin-polarised): 2.0 min on 16 vCPUs (Intel Xeon).", "phono3py and FourPhonon, phonon Boltzmann transport with three-phonon scattering and randomly sampled four-phonon processes, after a fit of force constants to given forces (20 atoms, 375 three-phonon q-points): 6.3 min on 16 vCPUs (AMD EPYC).", "Together these used 61 vCPU-hours."]}}